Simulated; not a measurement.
{"formula": "YSc15Zr4", "space_group": "P4/mmm", "property": "a calculation that gave no result", "of": {"calculation": "a calculation of field gradients", "settings": {"element": "Sc", "spin_orbit": false}}, "method": {"name": "a calculation of field gradients, for the crystal as relaxed in r²SCAN", "program": "dft"}, "notes": ["The remaining notes are on the crystal's structure and ground state.", "r²SCAN can give a metal moments that are too large, or that the real one lacks, and can choose the wrong order."], "caution": "The crystal's structure or ground state is in some doubt; see the notes after the results.", "structure": {"cell": {"a": 4.686, "c": 22.72}, "sites": [["Y", "1a", 0, 0, 0], ["Sc", "1c", 0.5, 0.5, 0], ["Sc", "2e", 0, 0.5, 0.5], ["Sc", "2h", 0.5, 0.5, 0.2052], ["Sc", "2h", 0.5, 0.5, 0.4019], ["Sc", "4i", 0, 0.5, 0.1099], ["Sc", "4i", 0, 0.5, 0.3049], ["Zr", "2g", 0, 0, 0.2047], ["Zr", "2g", 0, 0, 0.4022]], "relaxed_in": "r²SCAN", "starting_structure": "a calculated one from the Alexandria database"}, "ground_state": {"method": "r²SCAN", "program": "dft", "energy_above_hull_meV_per_atom": 81, "magnetic_order": "antiferromagnetic", "kind_of_order_is_decided_in_this_method": false}, "notes_on_the_results": {"notes": ["The electrons settled in another state when they were calculated again.", "The remaining notes are on the crystal's structure and ground state.", "The magnetic order is undecided, since the lowest states are too close to rank with confidence."]}, "run_times": {"this_calculation": ["r²SCAN single point with electric field gradients, 2 runs (40 atoms, 81 k-points, spin-polarised): 13 to 19 min each on 16 vCPUs."]}}